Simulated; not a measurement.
{"fragment": "Hf(MeCp)(CH3)", "formula": "HfC7H10", "abbreviations": {"MeCp": "methylcyclopentadienyl, C6H7"}, "face": "HfSi(210)", "about": "Part of a network of reactions for the thermal atomic layer deposition of HfSi on itself. The slab was cut from the crystal at rev-vdW-DF2's lattice (a = 6.878, b = 3.778, c = 5.234 Å), and is 6.0 Å thick, with its lowest 42% of atoms held and Si outermost. In rev-vdW-DF2 it had the lowest surface energy of 39 endings of 9 low-index faces that aren't polar, each in its smallest cell, at chemical potentials midway between those of the film's equilibria with its two neighbouring solids. In rev-vdW-DF2's tests of this slab with Cl, CO and an adatom, a finer k-mesh than the energies' moved an energy of adsorption by up to 0.004 eV (0.2%), a wider cell (where the site was the same) by 0.009 eV (0.5%), and more held layers by 0.07 eV (4.1%), where the percentages are of those energies' mean size.", "method": "Plane-wave PAW DFT. rev-vdW-DF2 made the structures and vibrations, from starts that learned potentials proposed, and r²SCAN+rVV10, optB88-vdW and RPBE are single points on those structures. optB88-vdW is close kin to rev-vdW-DF2, so their agreement shows little, and RPBE has no dispersion, so it binds large fragments too weakly. A star marks what is adsorbed. Each fragment is alone in its cell on a clean face, where a film that grows is crowded and rough. Energies are electronic, with no zero-point energy unless they say so. The slab is Hf24Si24, with its lowest 20 atoms held, in a cell of 1.07 nm² by 25 Å, with a dipole correction. Its k-mesh is 2×2 shifted for structures and 3×3 for energies, which are extrapolated from a Gaussian smearing of 0.2 eV. Each energy had a search for lower electronic states. rev-vdW-DF2's also tested for a magnet, and the other methods have spin only where it found one. Free molecules and solids were relaxed in rev-vdW-DF2 too, in cells and meshes of their own, and each method has one cutoff for them and the slab. Atoms count as bonded within 1.22 times the sum of their covalent radii plus 0.1 Å, and hollows of different stacking aren't told apart. Wavenumbers are with the slab held still, so by the reduced mass the stretch of a bond to one of its atoms is too low, by up to about half where that atom is much the lighter.", "search": "The learned potential PET-MAD relaxed 112 starts, which were made by docking it at random sites. It then tried 96 changes to the lowest. Another learned potential relaxed 144 more starts. DFT relaxed 5 of the proposed structures.", "known_errors": ["Against 9 binding energies of H, O and small molecules on Ru, Rh and Ir, derived from measurements, the mean absolute error was 0.33 eV (29% of the mean size) in rev-vdW-DF2, 0.49 (43%) in r²SCAN+rVV10, 0.33 (29%) in optB88-vdW and 0.29 (25%) in RPBE. In rev-vdW-DF2, all of them were too strong. RPBE's error is mostly that of NH₃ and two alkanes, which it binds too weakly or not at all. In rev-vdW-DF2, 7 differences between them of over 0.2 eV (0.61 on average) were 25% off, and 100% had the right sign. So rev-vdW-DF2 missed our pass mark (0.2 eV and 25%, with differences under 50% off and 85% right in sign). Trends between faces are barely tested. No measured case had a halogen, a precursor or a large ligand, or was on Mo or a compound.", "In all 26 whole reactions that were checked against tabulated enthalpies (of metal halides, carbonyls and RuO₄), all four methods put the way from the gaseous precursor to the film too far uphill, by a mean 1.6 to 1.9 eV a molecule (47% to 57% of the mean size). Their spread doesn't show this error, and how it's shared among the steps is unknown.", "A random 75 early fragments were searched again, about three times as hard and from another seed. In rev-vdW-DF2 that found a state over 0.1 eV lower (3% of a mean formation energy) in 6 of them, by at most 0.8 eV. The larger ones among them had had about 50 to 65 starts on PET-MAD, where later ones have 112."], "first_starts_that_became_something_else_on_PET-MAD": {"HfH(cyclo[C(CH3)CHCCHCH])(CH3)*": 1}, "formation_energy_eV": {"reaction": "Hf(solid) + 7 CH4(g) → Hf(MeCp)(CH3)* + 9 H2(g)", "rev-vdW-DF2": 4.33, "r²SCAN+rVV10": 4.94, "optB88-vdW": 4.3, "RPBE": 6.38, "range": "2.08 eV, 42% of their mean size (0.64 eV without RPBE)", "signs": "agree"}, "in_rev-vdW-DF2": {"bonded": "Hf to 3 Hf and 2 Si; C to 1 Hf (×2); H to 1 Hf", "bonds_to_the_slab_Å": {"Hf1–Si(s)": [2.56, 2.81], "Hf1–Hf(s)": [3.08, 3.29, 3.38], "C2–Hf(s)": [2.51], "H5–Hf(s)": [2.24], "C13–Hf(s)": [2.83]}, "own_bonds_Å": {"Hf1–C2": 2.32, "Hf1–C10": 2.52, "C6–C10": 1.5, "Hf1–C11": 2.52, "C10–C11": 1.42, "Hf1–C13": 2.48, "C11–C13": 1.43, "Hf1–C15": 2.49, "C13–C15": 1.43, "Hf1–C17": 2.49, "C10–C17": 1.43, "C15–C17": 1.42}, "bader_charge_e": 0.27, "bader_charges_e": {"Hf1": 1.5, "C2": -0.58, "C6": 0.04, "C10": -0.12, "C11": -0.16, "C13": -0.26, "C15": -0.15, "C17": -0.16}, "work_function_eV": {"clean": 4.4, "with_it": 3.56}, "d_band_centre_of_the_bonded_atoms_when_clean_eV": 1.4, "largest_move_of_a_slab_atom_Å": 0.33, "wavenumbers_cm-1": "44 57 64 75 105 118 121 139 163 264 278 291 304 326 342 378 522 593 598 604 621 771 817 826 838 894 923 955 987 1016 1029 1040 1200 1222 1228 1316 1335 1341 1368 1381 1394 1432 1447 1473 2702 2890 2890 2936 2963 2991 3018 3122 3122 3139", "poses_and_their_eV_above_it_on_the_structures_mesh": [["Hf to 3 Hf and 2 Si; C to 1 Hf (×2); H to 1 Hf", 0.0], ["Hf to 3 Hf and 2 Si; C to 1 Hf; H to 1 Hf", 0.01], ["Hf to 3 Hf and 2 Si; C to 1 Hf; H to 1 Hf", 0.2], ["Hf to 3 Hf and 2 Si; C to 1 Hf; H to 1 Hf", 0.27]], "structure_Å": "Hf1 0.00 0.00 1.50; C2 1.33 -1.78 2.17; H3 0.55 -2.20 2.84; H4 2.13 -1.34 2.79; H5 1.82 -2.72 1.77; C6 -1.78 -1.01 4.41; H7 -2.59 -1.45 3.81; H8 -1.03 -1.78 4.60; H9 -2.21 -0.71 5.38; C10 -1.19 0.18 3.72; C11 -1.86 1.06 2.83; H12 -2.89 0.96 2.50; C13 -0.95 2.09 2.43; H14 -1.25 3.04 1.95; C15 0.28 1.87 3.12; H16 1.17 2.50 3.03; C17 0.14 0.70 3.89; H18 0.91 0.25 4.52; Si(s) -0.33 0.05 -1.04; Hf(s) 2.07 1.27 -0.85; Hf(s) 1.48 -1.98 -0.33; Hf(s) -0.87 2.57 -0.36; Si(s) -1.29 -2.03 0.05"}, "run_times": ["a search for a fragment's poses with the learned potential PET-MAD (66 atoms): 1,089 s on 16 vCPUs (Intel Xeon).", "relaxations with a learned potential, and not DFT (66 atoms): 46 s on one shared H100.", "rev-vdW-DF2 relaxation of a slab, 6 runs (48 to 66 atoms): 69 to 360 s each on 16 vCPUs (AMD EPYC, Intel Xeon).", "rev-vdW-DF2 single point on a slab, with a search for lower electronic states, 4 runs (48 to 66 atoms): 46 to 344 s each on 16 vCPUs (AMD EPYC).", "r²SCAN+rVV10 single point on a slab, with a search for lower electronic states, 2 runs (48 to 66 atoms): 94 to 104 s each on 16 vCPUs (AMD EPYC).", "optB88-vdW single point on a slab, with a search for lower electronic states, 2 runs (48 to 66 atoms): 53 to 55 s each on 16 vCPUs (AMD EPYC, Intel Xeon).", "RPBE single point on a slab, with a search for lower electronic states, 2 runs (48 to 66 atoms): 33 to 48 s each on 16 vCPUs (AMD EPYC, Intel Xeon).", "rev-vdW-DF2 force constants of an adsorbate by finite differences in the DFT code, 3 runs (66 atoms): 591 to 1,262 s each on 16 vCPUs (AMD EPYC, Intel Xeon)."]}